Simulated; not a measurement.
{"formula": "MnRhVSe4", "space_group": "P1", "property": "relaxed structure and formation energy", "method": {"name": "r²SCAN", "program": "dft", "known_error": "On compounds other than oxides and halides in our tests, it missed measured formation enthalpies by 0.06 eV per atom and volumes by 1.6% on average. Its competing phases and elements may have used any of our builds. Put on one zero, their energies agreed within 0.13 meV per atom in nine of ten, but about one magnetic run in fifty ended in another state."}, "notes": ["A learned potential took the relaxation's first steps, and DFT finished it. No distortion of lower symmetry was looked for, except any that an order of spins or orbitals brings, so the crystal may be unstable against one.", "The hull is built from a list of measured and predicted phases of these elements, in the same method. Most of those were relaxed by a learned potential and then loosely by DFT, which in a few left the potential's cell as it was.", "In our tests the cohesive energies of 22 transition metals missed by 0.4 eV per atom on average, and a compound carries its elements' errors in proportion.", "A label such as Se1 counts that element's sites, in the structure's order.", "Our list of phases has no other structure of this formula, so none was compared.", "Its gap is called direct or indirect in the zone of the magnetic cell, which is 4 times as large as the crystal's primitive cell and folds its bands.", "r²SCAN can choose the wrong magnetic order, or give one to a crystal that really has none."], "caution": "Some of these results are doubtful; see the notes after them.", "structure": {"cell": {"a": 3.708, "b": 6.268, "c": 6.915, "alpha": 114.5, "beta": 104.82, "gamma": 92.74}, "sites": [["Mn", "1a", 0, 0, 0], ["Rh", "1a", 0.7085, 0.7319, 0.4823], ["V", "1a", 0.2866, 0.3027, 0.5057], ["Se", "1a", 0.0777, 0.4794, 0.2455], ["Se", "1a", 0.3399, 0.024, 0.7094], ["Se", "1a", 0.6387, 0.9865, 0.2741], ["Se", "1a", 0.8996, 0.5512, 0.7515]], "relaxed_in": "r²SCAN", "before_relaxation": {"source": "a calculated one from the Open Quantum Materials Database", "space_group": "Cm", "cell": {"a": 13.209, "b": 3.62, "c": 6.225, "beta": 117.14}, "sites": [["Mn", "2a", 0, 0, 0], ["Rh", "2a", 0.2516, 0, 0.299], ["V", "2a", 0.7424, 0, 0.6729], ["Se", "2a", 0.1063, 0, 0.4538], ["Se", "2a", 0.3534, 0, 0.0067], ["Se", "2a", 0.6335, 0, 0.9684], ["Se", "2a", 0.8858, 0, 0.5396]]}}, "values": {"formation_energy_eV_per_atom": -0.772, "energy_above_hull_meV_per_atom": 42, "cohesive_energy_eV_per_atom": 4.12, "band_gap_eV": 0.24, "gap_is_direct": false, "least_direct_gap_eV": 0.27, "density_g_per_cm3": 6.26, "volume_Å3_per_atom": 19.88, "magnetic_order": "antiferromagnetic", "kind_of_order_is_decided_in_this_method": true, "net_moment_μB_per_formula_unit": 0.0, "dimensions_of_bonding": 3, "is_polar": true, "nearest_neighbours_Å": {"V–Se": 2.44, "Rh–Se": 2.49, "Mn–Se": 2.56}, "neighbours": {"Mn": "6 Se at 2.56 to 2.80 Å, 1 V at 3.06 Å and 1 Rh at 3.11 Å [MnSe₆ octahedron, angles 83 to 98°]", "Rh": "6 Se at 2.49 to 2.58 Å, 1 Mn at 3.11 Å and 1 V at 3.13 Å [RhSe₆ octahedron, angles 82 to 100°]", "V": "6 Se at 2.44 to 2.68 Å, 1 Mn at 3.06 Å and 1 Rh at 3.13 Å [VSe₆ octahedron, angles 78 to 103°]", "Se1": "1 V at 2.47 Å, 2 Rh at 2.49 and 2.50 Å and 1 Mn at 2.73 Å", "Se2": "2 Rh at 2.57 and 2.58 Å, 1 V at 2.65 Å and 2 Mn at 2.68 and 2.80 Å", "Se3": "1 Rh at 2.54 Å, 2 Mn at 2.61 and 2.66 Å and 2 V at 2.62 and 2.68 Å", "Se4": "2 V at 2.44 and 2.58 Å, 1 Rh at 2.53 Å and 1 Mn at 2.56 Å"}, "shortest_distances_of_other_pairs_Å": {"Mn–Mn": 3.71, "Rh–Rh": 3.71, "V–V": 3.71}, "lowest_mixture_of_other_formulas": [{"formula": "V3Se4", "space_group": "C2/m", "share_of_atoms": 0.333, "formation_energy_eV_per_atom": -1.047, "structure_is_from": "the Materials Project"}, {"formula": "MnSe", "space_group": "F-43m", "share_of_atoms": 0.286, "formation_energy_eV_per_atom": -0.94, "structure_is_from": "the Materials Project"}, {"formula": "Rh2Se3", "space_group": "Pbcn", "share_of_atoms": 0.238, "formation_energy_eV_per_atom": -0.512, "structure_is_from": "the Materials Project"}, {"formula": "RhSe2", "space_group": "Pnma", "share_of_atoms": 0.143, "formation_energy_eV_per_atom": -0.517, "structure_is_from": "the Materials Project"}], "energy_above_that_mixture_meV_per_atom": 42}, "notes_on_the_results": {"notes": ["The crystal's relaxation began in space group Cm with 7 atoms in the primitive cell, and didn't keep that symmetry.", "Through its 6 Se, Mn shares faces with 1 Rh and 1 V, edges with 2 Mn, and corners with 6 Rh and 6 V. Through its 6 Se, Rh shares a face with 1 Mn, edges with 2 Rh and 4 V, and corners with 6 Mn. Through its 6 Se, V shares a face with 1 Mn, edges with 4 Rh and 2 V, and corners with 6 Mn.", "The formation energy is relative to antiferromagnetic δ-Mn (lower in r²SCAN than its usual form), fcc Rh, bcc V and trigonal Se.", "The MnSe in the mixture lies 40 meV per atom below its usual form, which is in space group Fm-3m (COD 1541251).", "Against the structure on which the magnetic orders were first compared, the lowest one's relaxation strains the crystal by up to 2.8% and shifts atoms by up to 0.16 Å.", "Calculated moments can open a gap as narrow as this crystal's in one that is really a metal, as r²SCAN's do in TaSe₂, though a real gap may also be wider."]}, "run_times": {"relaxation_and_ground_state": ["The learned potential PET-OMat, first guess at the structure, which DFT may not use (7 atoms): 11 s on 4 vCPUs (AMD EPYC).", "r²SCAN single point (7 atoms, 64 k-points, spin-polarised): 17 s on 4 vCPUs (AMD EPYC).", "r²SCAN single point, 26 runs (spin-polarised): from 15 s (7 atoms, 384 k-points, light settings) to 2.9 min (28 atoms, 192 k-points) on 16 vCPUs, summing to 22 min.", "r²SCAN relaxation, 4 runs (spin-polarised): from 35 s (7 atoms, 288 k-points, 8 steps) to 5.8 min (28 atoms, 40 k-points, 10 steps) on 16 vCPUs, summing to 13 min.", "r²SCAN single point with band energies, 3 runs (28 atoms, 192 k-points, spin-polarised): from 3.4 min (bands at 30 k-points) to 6.6 min (bands at 76 k-points) on 16 vCPUs (AMD EPYC), summing to 15 min.", "Together these used 13 vCPU-hours."]}}